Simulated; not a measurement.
{"formula": "RbPdScCl6", "space_group": "P312", "property": "relaxed structure and formation energy", "method": {"name": "r²SCAN+rVV10", "program": "dft"}, "notes": ["A learned potential took the relaxation's first steps, and DFT finished it. No distortion of lower symmetry was looked for, except any that an order of spins or orbitals brings, so the crystal may be unstable against one.", "The hull is built from a list of measured and predicted phases of these elements, in the same method. Most of those were relaxed by a learned potential and then loosely by DFT, which in a few left the potential's cell as it was.", "In our tests the cohesive energies of 22 transition metals missed by 0.4 eV per atom on average, and a compound carries its elements' errors in proportion.", "Our list of phases has no other structure of this formula, so none was compared.", "Without a U, the gap in r²SCAN+rVV10 of a compound with moments on an open d shell can be several times too narrow.", "r²SCAN+rVV10 can choose the wrong magnetic order, or give one to a crystal that really has none."], "caution": "Some of these results are doubtful; see the notes after them.", "values": {"formation_energy_eV_per_atom": -1.841, "energy_above_hull_meV_per_atom": 62, "cohesive_energy_eV_per_atom": 3.77, "band_gap_eV": 1.45, "gap_is_direct": false, "least_direct_gap_eV": 2.21, "density_g_per_cm3": 2.84, "volume_Å3_per_atom": 29.22, "magnetic_order": "ferromagnetic", "kind_of_order_is_decided_in_this_method": false, "net_moment_μB_per_formula_unit": 2.0, "dimensions_of_bonding": 3, "is_polar": false, "nearest_neighbours_Å": {"Sc–Cl": 2.49, "Pd–Cl": 2.52, "Rb–Cl": 3.23}, "neighbours": {"Rb": "6 Cl at 3.23 Å [RbCl₆ octahedron, angles 78 to 103°]", "Pd": "6 Cl at 2.52 Å [PdCl₆ octahedron, angles 84 to 95°]", "Sc": "6 Cl at 2.49 Å [ScCl₆ octahedron, angles 85 to 95°]", "Cl": "1 Sc at 2.49 Å, 1 Pd at 2.52 Å (Sc–Cl–Pd 96°) and 1 Rb at 3.23 Å"}, "shortest_distances_of_other_pairs_Å": {"Pd–Sc": 3.72}, "lowest_mixture_of_other_formulas": [{"formula": "Rb3Sc2Cl9", "space_group": "R-3c", "share_of_atoms": 0.518, "formation_energy_eV_per_atom": -2.495, "structure_is_by_analogy": true}, {"formula": "PdCl2", "space_group": "P2_1/c", "share_of_atoms": 0.333, "formation_energy_eV_per_atom": -0.712, "structure_is_from": "the Materials Project"}, {"formula": "ScCl3", "space_group": "R-3", "share_of_atoms": 0.148, "formation_energy_eV_per_atom": -2.51, "structure_is_from": "the Materials Project"}], "energy_above_that_mixture_meV_per_atom": 62}, "structure": {"cell": {"a": 6.442, "c": 7.317}, "sites": [["Rb", "1a", 0, 0, 0], ["Pd", "1d", "1/3", "2/3", 0.5], ["Sc", "1f", "2/3", "1/3", 0.5], ["Cl", "6l", 0.3659, 0.0037, 0.6963]], "relaxed_in": "r²SCAN+rVV10", "before_relaxation": {"source": "a calculated one from the Alexandria database", "space_group": "P312", "cell": {"a": 6.579, "c": 7.418}, "sites": [["Rb", "1a", 0, 0, 0], ["Pd", "1d", "1/3", "2/3", 0.5], ["Sc", "1f", "2/3", "1/3", 0.5], ["Cl", "6l", 0.3733, 0.0048, 0.6945]]}}, "notes_on_the_results": {"notes": ["Another state ties with parallel spins, which are shown by convention.", "The lowest orders that were compared lie within 1 meV per magnetic atom of each other, so in this method the crystal would order only below about 10 K, if at all, unless other pairs of spins couple more strongly.", "Through its 6 Cl, Pd shares edges with 3 Sc. Through its 6 Cl, Sc shares edges with 3 Pd. That count leaves out Rb.", "The formation energy is relative to bcc Rb, fcc Pd (ferromagnetic in r²SCAN+rVV10, unlike the real metal; the moments lower that metal by about 10 meV per Pd atom), hcp Sc (ferromagnetic in r²SCAN+rVV10, unlike the real metal; the moments lower that metal by about 40 meV per Sc atom) and Cl₂ molecules.", "The magnetic order is undecided, since the lowest states are too close to rank with confidence.", "The band gap runs from the top of the valence bands at a point near k = (0.32, 0.32, 0.2) in the majority spin to the bottom of the conduction bands at a point near k = (0.66, −0.32, 0.33) in the other. The least direct gap within one spin lies at a point near k = (0.66, −0.33, 0.13). Here k is in the reciprocal axes of the conventional cell."], "on_the_method": {"known_error": "On compounds with a large volume per atom in our tests, it missed measured formation enthalpies by 0.06 eV per atom and volumes by 1.7% on average. Its competing phases and elements may have used any of our builds. Put on one zero, their energies agreed within 0.13 meV per atom in nine of ten, but about one magnetic run in fifty ended in another state."}}, "run_times": {"relaxation_and_ground_state": ["The learned potential PET-MAD, first guess at the structure, which DFT may not use (9 atoms): 11 s on 4 vCPUs (AMD EPYC).", "r²SCAN+rVV10 single point, 8 runs: from 9 s (9 atoms, 3×3×3 k-mesh, light settings) to 35 s (9 atoms, 180 k-points, spin-polarised) on 4 vCPUs (Intel Xeon), summing to 2.7 min.", "r²SCAN+rVV10 single point, 2 runs (spin-polarised): 14 s (9 atoms, 192 k-points) and 19 s (18 atoms, 96 k-points) on 16 vCPUs (Intel Xeon).", "r²SCAN+rVV10 relaxation (9 atoms, 48 k-points, spin-polarised, 6 steps): 38 s on 16 vCPUs (Intel Xeon).", "r²SCAN+rVV10 single point with band energies, 3 runs (9 atoms, 192 k-points, spin-polarised): from 7 s (bands at 24 k-points) to 55 s (bands at 42 k-points) on 16 vCPUs, summing to 89 s.", "Together these used 54 vCPU-minutes."]}}